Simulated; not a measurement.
{"series": "Ir in silicides, on a metal's site", "what_changes": "the host", "about": "These values are gathered from the members' own records, and the series may have further members that aren't given here. A pair of members is compared in the methods that have both. The methods disagree on it if two put it in opposite orders, each by more than any stated margin, and it's otherwise too close to tell if one is within that margin. Signs are counted likewise. A percentage is null where the mean size is within the margin. Agreement between methods doesn't show that they're right.", "quantities": [{"quantity": "the solution energy from the guest's element, with the replaced atom going to its own pure element, in eV", "methods_and_checks": [{"for": ["C49 TiSi₂ (Ti site)", "TiSi (Ti site)", "TiSi₂ (Ti site)", "Ti₅Si₃ (Ti site)", "CoSi₂ (Co site)", "NiSi (Ni site)", "NiSi₂ (Ni site)", "Ni₂Si (Ni site)", "Ni₃Si (Ni site)", "ZrSi₂ (Zr site)", "NbSi₂ (Nb site)", "MoSi₂ (Mo site)", "Mo₃Si (Mo site)", "CsCl-type RuSi (Ru site)", "RhSi (Rh site)", "Pd₂Si (Pd site)", "TaSi₂ (Ta site)", "WSi₂ (W site)"], "about": "Calculated in the DFT code at 0 K, at r²SCAN's structures, which began from a learned potential's search. The other methods are single points. These solution energies haven't been checked against measurements."}, {"for": ["VSi₂ (V site)", "CoSi (Co site)"], "about": "The other methods are single points. These solution energies haven't been checked against measurements."}], "members": [{"member": "C49 TiSi₂ (Ti site)", "r²SCAN": 2.45, "PBEsol": 2.54, "RPBE": 2.2, "optB86b-vdW": 2.41}, {"member": "TiSi (Ti site)", "r²SCAN": 1.82, "PBEsol": 1.79, "RPBE": 1.68, "optB86b-vdW": 1.8}, {"member": "TiSi₂ (Ti site)", "r²SCAN": 0.72, "PBEsol": 0.7, "RPBE": 0.68, "optB86b-vdW": 0.75}, {"member": "Ti₅Si₃ (Ti site)", "r²SCAN": -0.04, "PBEsol": -0.02, "RPBE": 0.01, "optB86b-vdW": 0.05}, {"member": "VSi₂ (V site)"}, {"member": "CoSi (Co site)"}, {"member": "CoSi₂ (Co site)", "r²SCAN": -0.16, "PBEsol": 0.28, "RPBE": 0.01, "optB86b-vdW": 0.21}, {"member": "NiSi (Ni site)", "r²SCAN": -0.57, "PBEsol": -0.29, "RPBE": -0.5, "optB86b-vdW": -0.38}, {"member": "NiSi₂ (Ni site)", "r²SCAN": -0.84, "PBEsol": -0.55, "RPBE": -0.7, "optB86b-vdW": -0.58}, {"member": "Ni₂Si (Ni site)", "r²SCAN": 0.01, "PBEsol": 0.16, "RPBE": 0.0, "optB86b-vdW": 0.08}, {"member": "Ni₃Si (Ni site)", "r²SCAN": 0.36, "PBEsol": 0.51, "RPBE": 0.33, "optB86b-vdW": 0.44}, {"member": "ZrSi₂ (Zr site)", "r²SCAN": 2.46, "PBEsol": 2.68, "RPBE": 2.32, "optB86b-vdW": 2.56}, {"member": "NbSi₂ (Nb site)", "r²SCAN": 1.31, "PBEsol": 1.19, "RPBE": 1.18, "optB86b-vdW": 1.22}, {"member": "MoSi₂ (Mo site)", "note": "Its own record lists a doubt.", "r²SCAN": 1.27, "PBEsol": 1.23, "RPBE": 1.19, "optB86b-vdW": 1.21}, {"member": "Mo₃Si (Mo site)", "r²SCAN": 0.85, "PBEsol": 0.91, "RPBE": 0.81, "optB86b-vdW": 0.87}, {"member": "CsCl-type RuSi (Ru site)", "r²SCAN": 0.56, "PBEsol": 0.5, "RPBE": 0.47, "optB86b-vdW": 0.48}, {"member": "RhSi (Rh site)", "r²SCAN": 0.16, "PBEsol": 0.25, "RPBE": 0.2, "optB86b-vdW": 0.22}, {"member": "Pd₂Si (Pd site)", "r²SCAN": 0.2, "PBEsol": 0.43, "RPBE": 0.24, "optB86b-vdW": 0.32}, {"member": "TaSi₂ (Ta site)", "r²SCAN": 1.39, "PBEsol": 1.26, "RPBE": 1.24, "optB86b-vdW": 1.29}, {"member": "WSi₂ (W site)", "note": "Its own record lists a doubt.", "r²SCAN": 1.2, "PBEsol": 1.22, "RPBE": 1.12, "optB86b-vdW": 1.17}]}, {"quantity": "the migration barrier of the guest and a vacancy as a pair, along the easiest direction, in eV"}, {"quantity": "the activation energy at a fixed concentration of vacancies, in eV"}, {"quantity": "the binding energy of the lowest pair of the guest and a vacancy, positive where they attract, in eV"}]}